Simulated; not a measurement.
{"formula": "SrInPuBr6", "space_group": "P-31c", "property": "refractive index and optical absorption", "method": {"name": "r²SCAN+rVV10 by independent particles, moved to HSE06's gap, without excitons, local fields, phonons or spin–orbit coupling", "program": "dft", "known_error": "We have no test on magnets, and in our tests on 54 other crystals with direct gaps over 1.2 eV, it missed the refractive index measured below the gap by 3% on average."}, "notes": ["Spin–orbit coupling, which is left out, splits a partly filled f shell, and may change the gap and this spectrum markedly.", "The onsets share the error of HSE06's gap. We have no test on such magnets, and in our tests on four magnetic dioxides of actinides HSE06 missed the measured gap by 0.3 eV on average.", "The remaining notes are on the crystal's structure and ground state.", "A partly filled 5f shell has several states in r²SCAN, and a calculation can end in one that is up to 0.1 eV per atom above the lowest, with another gap and another ranking of the magnetic orders.", "r²SCAN puts the filled 5f levels of plutonium too high and the empty ones too low, so the real gap may be much wider than r²SCAN's, as it was by 1.5 to 2 eV in our tests of three dioxides.", "With spin–orbit coupling a gap in r²SCAN+rVV10 is usually too narrow, so it needn't be nearer the real one than the gap without.", "r²SCAN+rVV10 can choose the wrong magnetic order, or give one to a crystal that really has none."], "caution": "Some of these results are doubtful; see the notes after them.", "values": {"refractive_index_at_long_wavelengths": 1.83, "electronic_permittivity": 3.36, "refractive_index_at_589_nm": 1.88, "refractive_index_at_589_nm_by_polarisation": {"across c": 1.89, "along c": 1.86}, "birefringence_at_long_wavelengths": 0.032, "birefringence_at_589_nm": 0.035, "abbe_number": null, "onset_of_direct_absorption_at_1_per_μm_eV": 2.88, "onset_above_band_gap_eV": 0.21, "onset_of_direct_absorption_at_10_per_μm_eV": 4.97, "direct_absorption_at_589_nm_per_μm": 0, "efficiency_of_an_ideal_solar_cell_0.5_μm_thick_by_direct_absorption_percent": 4.5}, "structure": {"cell": {"a": 7.7, "c": 13.22}, "sites": [["Sr", "2c", "1/3", "2/3", 0.25], ["In", "2b", 0, 0, 0], ["Pu", "2d", "2/3", "1/3", 0.25], ["Br", "12i", 0.0157, 0.3696, 0.6265]], "relaxed_in": "r²SCAN+rVV10", "starting_structure": "a calculated one from the Alexandria database"}, "ground_state": {"method": "r²SCAN+rVV10", "program": "dft", "energy_above_hull_meV_per_atom": 57, "magnetic_order": "ferromagnetic", "kind_of_order_is_decided_in_this_method": false}, "notes_on_the_results": {"notes": ["Every transition is moved up by 1.64 eV, which makes the least direct gap 2.73 eV, as in HSE06. The band gap in HSE06 is 2.67 eV, and without phonons nothing is absorbed between the two.", "The transition across r²SCAN+rVV10's least direct gap, at M, is forbidden or nearly so: its Kane energy 2|p|²/m is under 0.01 eV. The first transition at that point whose mean Kane energy is 1 eV or more lies 2.43 eV higher.", "The polarisations' onsets lie close together: their spread, from where one reaches 1 per μm to where all do, is 0.06 eV.", "Up to 10 eV, the mean ε₂, smoothed by 0.1 eV, has peaks of 0.27 at 3.6 eV, 3.8 at 5.9 eV and 4.4 at 7.6 eV.", "The mean index rises by 0.0435 from 656 to 486 nm, for an Abbe number of 20.3, which doesn't count, since the crystal absorbs at or near those wavelengths.", "Sunlight (AM1.5G) offers 4.3 mA/cm² above the band gap of 2.67 eV, of which a film 500 nm thick on a mirror, with no reflection at its front, absorbs 2.1 by direct transitions. With only the radiative loss of a perfect absorber with that gap, a film's efficiency would be 4.5%. That is as uncertain as the absorption near the edge.", "The shift exceeds the gap that it corrects, so the strength of the absorption near the edge is uncertain. Where that absorption is strong, the index is uncertain too, even at long wavelengths. In a magnet one shift for all transitions is crude, and those within an ion's own shell, which colour many such crystals, are missing. Its magnetic order, with its orbitals, has less symmetry than the given structure, and so adds to any difference between polarisations. Domains, or warmth, would average that part out. With Pu, spin–orbit coupling could lower the edge by anything from almost nothing to about 1.2 eV, and no value from this spectrum is corrected for that. If p, d or f levels of Pu form a band edge, spin–orbit coupling mixes them, which can brighten a weak or forbidden transition, though not one that parity forbids. r²SCAN+rVV10 misplaces the f levels of Pu, so the transitions from or to them are unreliable.", "The order of its spins splits polarisations that the given structure makes alike, so the spread of the onsets is unsure, and the birefringence may owe something to that order.", "The remaining notes are on the crystal's structure and ground state.", "The ground state's moments on plutonium are the spins alone, without the orbital moments that spin–orbit coupling brings. The real moments on plutonium, and their order, may be quite different, or they may vanish.", "The magnetic order is undecided, since the lowest states are too close to rank with confidence.", "A distortion to a lower symmetry strains the crystal by up to 0.3% and shifts atoms by up to 0.02 Å, which is averaged out in the structure that is given."]}, "run_times": {"this_property": ["HSE06 single point with band energies, 2 runs (18 atoms, 12 k-points, bands at 5 k-points, spin-polarised): 11 min each on 32 vCPUs (Intel Xeon).", "PBEsol+U single point, 2 runs (18 atoms, 4 k-points, spin-polarised): 26 to 75 s each on 4 vCPUs (Intel Xeon).", "PBEsol+U search for the lowest filling of the orbitals (18 atoms, 4 k-points, spin-polarised, light settings): 7.0 min on 4 vCPUs (Intel Xeon).", "r²SCAN+rVV10 single point with independent-particle optics, 2 runs (18 atoms, 60 k-points, spin-polarised): 4.4 min (1 k-point for the optics, 65 empty bands) and 22 min (148 empty bands, k·p interpolation between the k-points) on 16 vCPUs (Intel Xeon).", "Together these used 19 vCPU-hours."]}}